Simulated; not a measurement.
{"conductor": "Ru (hcp)", "grain_boundary": "asymmetric 80° boundary (-8 5 3 1)/(1 3 -4 -11)", "series": ["Asymmetric high-angle grain boundaries in Ru (hcp)"], "method_of_the_energies": "Plane-wave PAW DFT in our DFT code, at 0 K, without vibrations or spin–orbit coupling. The periodic cell has 186 atoms, and two boundaries about 16 Å apart, which an inversion makes alike. r²SCAN relaxed its atoms (to 0.015 eV/Å, on a coarser mesh, and without the program's test for saddles) and its third vector. The energies are single points on a mesh of 24 k-points in the whole zone, in a single layer along the normal, with a Gaussian smearing of 0.15 eV extrapolated to none, and with the search for lower electronic states on. Those in PBEsol and RPBE are on r²SCAN's structures, scaled evenly to each method's own bulk volume. The plane waves fade out smoothly around 450 eV in r²SCAN, 450 eV in PBEsol and 450 eV in RPBE. The boundary's energy is the excess over the perfect crystal, strained as each grain is, on the same k-points in the plane, so that much of their error cancels.", "method_of_the_resistance": "Landauer transmission at zero bias between two semi-infinite perfect crystals, from plane-wave PAW DFT in our DFT code, in r²SCAN, PBEsol and LAK (the meta-GGA of Lebeda, Aschebrock and Kümmel), all on one structure. The junction's potential comes from a slab of 274 atoms, with about 15 Å or more of each crystal, k-points that span 38 Å or more, a Gaussian smearing of 0.1 eV and no search for lower electronic states. Each crystal's potential comes from a bulk run of its own. The plane waves fade out smoothly around 450 eV in r²SCAN, 360 eV in PBEsol and 570 eV in LAK. The conductance per area, G, is averaged over the electrons' energies at 300 K, with the atoms at rest, and is summed over 62 inequivalent k-points in r²SCAN, on a fixed mesh of 12×10. With G₁ and G₂ the perfect crystals' ballistic conductances, the specific resistance is 1/G − (1/G₁ + 1/G₂)/2, a formula that takes the arriving electrons' directions to be randomised. 1 fΩ m² is 10⁻¹⁵ Ω m². The junction is one boundary of the periodic cell, cut midway to the next on each side, and not relaxed again. The program's second, refined self-consistent run was left out.", "structure_found_by": "Learned potentials only proposed the structures. 2 independent searches, and one more from their best, made 2,878 trials on the learned NEP89 and PET-MAD-XS, many with annealing, that varied the grains' slide and the boundary's number of atoms. The learned PET-MAD ranked the best. r²SCAN relaxed 5 candidates, and this is the lowest that ended soundly, as the relaxation's mesh ranked them. No larger repeat was tried, and the search kept the boundary to a layer about 10 Å thick.", "tests": "These tests began from our usual meshes, which have a single layer of k-points along the normal. We tested one randomly drawn high-angle boundary in each of nine conductors, in r²SCAN. Grains about 1.7 times as thick changed the energy by at most 3%. Outside MoSi2, they changed the resistance by 4% in Cu and by under 2% in the rest. In six, 18 Å of each crystal in place of 11, and a finer sum over k-points, each changed the resistance by under 1%. MoSi2's changed by 7% with a longer slab and by 2% with a finer sum. Searches twice as long, from other seeds, changed the energy by at most 1.9% for eight boundaries in elemental metals and eight in compounds, but two of their resistances by 5 and 9%. For one boundary each in CoAl, RhAl, IrAl, NiSi and NiSi2, 22 Å of each crystal in place of 15 changed the resistance by at most 0.4%, though a crystal's potential had strayed by up to 0.5 eV. On 15 ordered grain boundaries in 11 conductors, 25 Å of each crystal in the slab changed the resistance by at most 0.5%. As a second code, SIESTA with TBtrans repeated 21 of our smaller general boundaries and faults in PBEsol, on the same structures and by the same formula. Of those, 9 had guests, and all were drawn at random. Our DFT code's whole resistance differed from SIESTA's by a median 0.9%, and by at most 19%.", "lab_check": "This method missed its lab check. As a share of what measured polycrystals show for each boundary crossed, which is itself uncertain by up to twofold, the median resistance of three to five clean general boundaries was about 110% in Al, 30% in Cu and 30% in Ni. Against less certain measurements it was about 110% in Ag, 50% in Au and 90% in Mo. In Zn the search gave too few boundaries to compare. Earlier studies by this method missed too, as real boundaries in bulk metals resisted more than the calculated ones. These energies haven't been compared with measurements.", "geometry": {"chosen": "At random, from the boundaries with unlike planes on the two sides that fit a small periodic cell, are turned by over 15° and lie over 10° from a symmetric one. It stands for a general boundary, but isn't a draw from a real film's.", "lower grain": {"plane": "(-8 5 3 1)", "along_x": "[-1 -4 5 -3]"}, "upper grain": {"plane": "(1 3 -4 -11)", "along_x": "[-1 -4 5 -3]"}, "disorientation_deg": 80, "that_smallest_equivalent_rotation's_axis_from_the_boundary's_normal_deg": 63, "largest_strain_of_either_grain_in_the_plane_percent": 0.15, "r²SCAN_lattice_constants_A": [2.704, 2.704, 4.262]}, "energy_J_m2": {"r²SCAN": 1.76, "PBEsol": 1.86, "RPBE": 1.6}, "second_code": {"about": "The energy in J/m², from r²SCAN single points without spin in both programs, on the same structures and the same coarser k-points. VASP's cutoff is 600 eV.", "our DFT code": 1.789, "VASP": 1.78, "difference_percent": -0.5}, "resistance": {"r²SCAN": {"specific_resistance_fOhm_m2": 0.628, "conductance_per_fOhm_m2": 0.8011, "perfect_crystal's_ballistic_conductance_per_fOhm_m2": {"lower grain": 1.48, "upper grain": 1.77}, "percent_of_channels_reflected": {"lower grain": 46.0, "upper grain": 54.7}, "percent_that_must_reflect_for_want_of_a_channel_at_the_same_wavevector_of_this_cell": {"lower grain": 0.0, "upper grain": 16.0}, "change_in_the_resistance_on_every_other_k_point_percent": 0.3}, "PBEsol": {"specific_resistance_fOhm_m2": 0.633, "conductance_per_fOhm_m2": 0.7961, "perfect_crystal's_ballistic_conductance_per_fOhm_m2": {"lower grain": 1.48, "upper grain": 1.76}, "percent_of_channels_reflected": {"lower grain": 46.0, "upper grain": 54.8}, "percent_that_must_reflect_for_want_of_a_channel_at_the_same_wavevector_of_this_cell": {"lower grain": 0.0, "upper grain": 16.0}, "change_in_the_resistance_on_every_other_k_point_percent": 0.2}, "LAK": {"specific_resistance_fOhm_m2": 0.631, "conductance_per_fOhm_m2": 0.8003, "perfect_crystal's_ballistic_conductance_per_fOhm_m2": {"lower grain": 1.48, "upper grain": 1.77}, "percent_of_channels_reflected": {"lower grain": 46.1, "upper grain": 54.9}, "percent_that_must_reflect_for_want_of_a_channel_at_the_same_wavevector_of_this_cell": {"lower grain": 0.0, "upper grain": 16.0}, "change_in_the_resistance_on_every_other_k_point_percent": 0.5}}, "its_range_across_methods_as_percent_of_their_mean": 0.7, "resistivity_that_one_such_boundary_across_a_line_every_10_nm_would_add_uOhm_cm": {"r²SCAN": 6.28, "PBEsol": 6.33, "LAK": 6.31}, "resistance_over_that_of_a_wall_that_scatters_every_electron_at_random": {"r²SCAN": 1.0, "PBEsol": 1.0, "LAK": 1.0}, "copper_by_the_same_methods": {"of": "the mean of six asymmetric high-angle grain boundaries", "specific_resistance_fOhm_m2": {"r²SCAN": 0.185, "PBEsol": 0.184, "LAK": 0.19}, "this_one's_over_that": {"r²SCAN": 3.4, "PBEsol": 3.4, "LAK": 3.3}}, "another_form_of_this_boundary": {"about": "In r²SCAN, the next form, as the relaxation's mesh ranked them.", "energy_J_m2": 1.78, "specific_resistance_fOhm_m2": 0.649}, "the_boundary": {"about": "In r²SCAN, against the perfect crystal with as many atoms. An atom is disturbed if its dozen or so nearest neighbours lie, as a root mean square, over 0.26 Å from their places on either side.", "repeat's_area_A2": 81.0, "excess_volume_A3_per_A2": 0.24, "disturbed_atoms_per_nm2": 33.3, "thickness_of_their_layer_A": 5.6, "change_in_pairs_within_3.24_A_per_nm2": {"Ru–Ru": -12.3}, "shortest_distances_A": {"Ru–Ru": {"here": 2.39, "in_the_bulk": 2.64}}, "roomiest_hole's_distance_to_its_atoms_A": {"here": 2.05, "in_the_bulk": 1.89}}, "structure": {"repeat_in_the_plane_A": [[8.3278, 0.0, 0.0], [-0.4255, 9.7289, 0.0]], "lower_crystal": {"fills_the_heights_below_A": 0.0, "vectors_A": [[8.3278, 0.0, 0.0], [-0.4255, 9.7289, 0.0], [-2.1866, 3.6506, 0.3334]], "atoms_A": [["Ru", 1.424, -0.499, 1.139], ["Ru", 0.769, 1.722, -0.139]]}, "atoms_between_A": [["Ru", 7.139, 8.005, 0.161], ["Ru", 6.913, 5.374, 0.198], ["Ru", 5.371, 1.932, 0.446], ["Ru", 4.73, 9.02, 0.542], ["Ru", 3.185, 5.578, 0.82], ["Ru", 2.963, 2.949, 0.842], ["Ru", 1.0, 9.226, 1.158], ["Ru", 0.778, 6.594, 1.239], ["Ru", 7.563, 3.152, 1.438], ["Ru", 7.344, 0.517, 1.517], ["Ru", 5.379, 6.793, 1.828], ["Ru", 5.152, 4.175, 1.863], ["Ru", 3.61, 0.733, 2.108], ["Ru", 2.972, 7.814, 2.216], ["Ru", 1.424, 4.372, 2.456], ["Ru", 1.2, 1.735, 2.501], ["Ru", 7.57, 8.011, 2.843], ["Ru", 7.345, 5.404, 2.896], ["Ru", 5.803, 1.953, 3.098], ["Ru", 5.166, 9.028, 3.203], ["Ru", 3.616, 5.613, 3.486], ["Ru", 3.395, 2.983, 3.5], ["Ru", 1.418, 9.228, 3.799], ["Ru", 1.208, 6.616, 3.921], ["Ru", 7.982, 3.152, 4.07], ["Ru", 7.766, 0.481, 4.189], ["Ru", 5.626, 4.217, 4.515], ["Ru", 5.83, 6.866, 4.553], ["Ru", 4.056, 0.79, 4.634], ["Ru", 3.404, 7.848, 4.864], ["Ru", 1.84, 4.303, 5.093], ["Ru", 1.605, 1.675, 5.21], ["Ru", 7.777, 5.435, 5.575], ["Ru", -0.246, 8.039, 5.658], ["Ru", 6.184, 2.02, 5.682], ["Ru", 5.506, 9.083, 5.944], ["Ru", 4.113, 5.496, 6.122], ["Ru", 3.8, 2.893, 6.292], ["Ru", -0.005, 3.165, 6.611], ["Ru", 8.031, 0.602, 6.752], ["Ru", 3.385, 0.084, 6.846], ["Ru", 2.472, 7.231, 7.132], ["Ru", 6.261, 6.763, 7.27], ["Ru", 5.893, 4.093, 7.437], ["Ru", 2.157, 4.601, 7.565], ["Ru", 1.848, 1.936, 7.815], ["Ru", 5.428, 1.342, 8.001], ["Ru", 0.881, 9.056, 8.16], ["Ru", 0.318, 6.447, 8.214], ["Ru", 4.529, 8.465, 8.388], ["Ru", 4.114, 5.871, 8.684], ["Ru", -0.043, 3.891, 8.892], ["Ru", 3.752, 3.192, 9.019], ["Ru", 7.888, 1.204, 9.185], ["Ru", 6.961, 8.261, 9.355], ["Ru", 3.273, 0.545, 9.417], ["Ru", 6.509, 5.581, 9.697], ["Ru", 2.375, 7.623, 9.724], ["Ru", 6.116, 2.951, 10.025], ["Ru", 1.911, 5.035, 10.088], ["Ru", 5.672, 0.305, 10.404], ["Ru", 1.502, 2.395, 10.405], ["Ru", 0.601, 9.446, 10.713], ["Ru", 4.766, 7.396, 10.758], ["Ru", 0.148, 6.813, 10.998], ["Ru", 4.329, 4.748, 11.07], ["Ru", 3.896, 2.114, 11.422], ["Ru", 8.041, 4.18, 11.431], ["Ru", 7.606, 1.537, 11.741], ["Ru", 3.02, 9.181, 11.772], ["Ru", 6.747, 8.603, 12.02], ["Ru", 2.568, 6.554, 12.088], ["Ru", 6.291, 5.967, 12.339], ["Ru", 2.141, 3.909, 12.441], ["Ru", 5.862, 3.321, 12.701], ["Ru", 1.696, 1.257, 12.76], ["Ru", 5.414, 0.673, 13.029], ["Ru", 0.815, 8.333, 13.078], ["Ru", 4.552, 7.761, 13.376], ["Ru", 0.382, 5.714, 13.431], ["Ru", 4.112, 5.119, 13.701], ["Ru", -0.061, 3.053, 13.773], ["Ru", 3.671, 2.473, 14.042], ["Ru", 7.822, 0.404, 14.091], ["Ru", 2.79, 9.554, 14.361], ["Ru", 6.955, 7.495, 14.424], ["Ru", 2.357, 6.916, 14.704], ["Ru", 6.516, 4.853, 14.757], ["Ru", 1.909, 4.274, 15.031], ["Ru", 6.072, 2.203, 15.082], ["Ru", 1.471, 1.623, 15.367], ["Ru", 5.206, 9.289, 15.428], ["Ru", 0.602, 8.708, 15.7], ["Ru", 4.757, 6.649, 15.753]], "upper_crystal": {"fills_the_heights_above_A": 15.893, "vectors_A": [[8.3278, 0.0, 0.0], [-0.4255, 9.7289, 0.0], [-0.4427, -2.6444, 0.3329]], "atoms_A": [["Ru", 4.76, 6.648, 15.754], ["Ru", 4.107, 5.118, 13.702]]}}, "run_times": ["r²SCAN relaxation of the bulk, in our DFT code (2 atoms): 11 s on 16 vCPUs (AMD EPYC).", "r²SCAN relaxation of the two strained crystals, in our DFT code (2 atoms): 22 s on one H100.", "search for the boundary's low forms, on the learned potentials NEP89, PET-MAD-XS and PET-MAD, 3 runs: 1,860 to 1,979 s each on 32 vCPUs (AMD EPYC, Intel Xeon).", "r²SCAN relaxation of a form of the boundary, in our DFT code, 5 runs (182 to 186 atoms): 14 to 19 s each on one H100.", "r²SCAN single points of the grains' perfect crystals, in our DFT code, 2 runs (2 atoms): 7 to 14 s each on one H100.", "r²SCAN single point of the bicrystal, in our DFT code, 2 runs (182 to 186 atoms): 83 to 86 s each on one H100.", "PBEsol relaxation of the bulk, in our DFT code (2 atoms): 8 s on 16 vCPUs (AMD EPYC).", "PBEsol single point of the bicrystal, in our DFT code (186 atoms): 59 s on one H100.", "PBEsol single points of the grains' perfect crystals, in our DFT code (2 atoms): 11 s on one H100.", "RPBE relaxation of the bulk, in our DFT code (2 atoms): 9 s on 16 vCPUs (AMD EPYC).", "RPBE single point of the bicrystal, in our DFT code (186 atoms): 60 s on one H100.", "RPBE single points of the grains' perfect crystals, in our DFT code (2 atoms): 21 s on one H100.", "r²SCAN transmission in our DFT code, 2 runs (272 to 274 atoms): 199 to 201 s each on one H100.", "PBEsol transmission in our DFT code (274 atoms): 173 s on one H100.", "LAK transmission in our DFT code (274 atoms): 267 s on one H100."]}